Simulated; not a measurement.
{"material": "MgPtSb", "space_group": "F-43m (216)", "method": "Plane-wave PAW DFT in our DFT code, on a perfect, fully ordered crystal, which may really be disordered, or stable only at another pressure or temperature. The main method, r²SCAN, relaxed it at 0 K within its space group, and searched its primitive cell for a lower electronic or magnetic state. Its Fermi surface is in r²SCAN, PBEsol, LAK (the meta-GGA of Lebeda, Aschebrock and Kümmel), HSE06 and r²SCAN with spin–orbit coupling, all from that structure and any moments, with no further search. Spin–orbit coupling is left out unless it's named. The interpolated bands were cut into sheets at a row of energies, for a thermal mean at 295 K, and Chambers's formula was summed over the electrons' semiclassical orbits on them, without magnetic breakdown. Except in any section on phonons, the scattering isn't calculated. Every state is assumed to have either the same mean free path λ or the same relaxation time, whose size then cancels from the weak-field Hall coefficient.", "definitions": "The Hall tensor R is that of E = (R B) × J, and is negative for electrons. Its mean is a third of its trace. The Hall density is 1/|eR|, from that mean, and counts the carriers only for a single round pocket. ρλ is the resistivity times an equal path, and its mean is that of the mean conductivity. The Hall mobility is the size of the mean R over the mean resistivity, so in an anisotropic metal it mixes directions. It's left out where the anisotropy is extreme, or puts it above the mobility for every choice of axes. The ballistic conductance is per area of the named plane. x lies along a, y in the plane of a and b, and z at right angles to both.", "tests": "Our tests, as shares of a Hall tensor's largest component (or of 0.5e-10 m³/C, if that is more), for assumed scattering: in the main method, finer meshes and sheets moved about 4,000 metals' tensors at 0 K by a median 0.3%, about one in 100 by over 10%, and the worst by 56%. Our own sum over the triangles stands in for the orbits where the usual sheets failed, where ρλ differs over tenfold between directions, or where the tensors at 0 and 295 K lie very far apart. In PBEsol, VASP with BoltzTraP2 repeated 131 cells of up to 8 atoms within a median 2.5% for equal paths and 5% for equal times, though a tenth were over about 20% off, and the worst 73%. The finer settings moved the mean transverse magnetoresistance at 100 T nm by a median 0.3% of itself and up to 20%, where it's over 0.001%. HSE06's k-mesh is twice as coarse as the others', and neither it nor the phonons' meshes were tested.", "lab_check": "Our Hall coefficients missed their lab check, which was fixed beforehand for equal paths. In 15 nonmagnetic compounds at room temperature, two of them silicides and none an aluminide, the main method's differed from the measured ones by a median 59%, with one sign wrong, and 5 of 14 elements' signs were wrong too. For equal times the compounds' differed by 57%, with no sign wrong. With the phonons' own scattering they differed by 39%, with no sign wrong, in the 14 that gave a value. Most of the measurements are of films or were read off figures, and three doubtful ones were left out. Other studies of three of our worst misses, which we looked for only afterwards, differ from those used by up to tenfold and lie nearer to ours, so these figures may overstate our errors up to twofold.", "series": ["Crystals in F-43m with 1 Mg, 1 Sb and 1 X in the primitive cell: Hall coefficients"], "with_the_phonons'_scattering": {"method": "The linearised Boltzmann equation was solved at 295 K, at each functional's own 0 K lattice and without spin–orbit coupling, with harmonic phonons and their couplings from density-functional perturbation theory. It leaves out thermal expansion, anharmonicity, defects and all other scattering. The mean free path is ρλ over the resistivity, averaged over three axes.", "by_method": {"r²SCAN": {"Hall_coefficient_1e-10_m3_C": 1.82, "resistivity_uohm_cm": 11.6, "mean_free_path_nm": 9.9, "Hall_mobility_cm2_V_s": 16.0, "cell_lengths_A": [6.292, 6.292, 6.292]}, "PBEsol": {"Hall_coefficient_1e-10_m3_C": 1.88, "resistivity_uohm_cm": 11.8, "mean_free_path_nm": 9.69, "Hall_mobility_cm2_V_s": 16.0, "cell_lengths_A": [6.277, 6.277, 6.277]}, "RPBE": {"Hall_coefficient_1e-10_m3_C": 2.41, "resistivity_uohm_cm": 15.2, "mean_free_path_nm": 8.09, "Hall_mobility_cm2_V_s": 16.0, "cell_lengths_A": [6.406, 6.406, 6.406]}}, "the_resistivity's_lab_check": "This method missed its lab check. At room temperature the main method differed from the measured phonon-limited resistivities of 10 compounds by a factor of 1.6 on average (7 too low). Studies of one compound can differ by 70%. It differed from 16 less certain values, most of which include defects' resistance, by a factor of 1.9 on average (15 too low)."}, "Hall_coefficient_at_295_K_for_assumed_scattering_1e-10_m3_C": {"r²SCAN": {"equal_mean_free_paths": 2.44, "equal_relaxation_times": 1.78}, "PBEsol": {"equal_mean_free_paths": 2.28, "equal_relaxation_times": 1.76}, "LAK": {"equal_mean_free_paths": 2.55, "equal_relaxation_times": 1.85}, "HSE06": {"equal_mean_free_paths": 2.43, "equal_relaxation_times": 1.78}, "r²SCAN with spin–orbit coupling": {"equal_mean_free_paths": 2.66, "equal_relaxation_times": 2.08}}, "its_mean_for_equal_paths": {"sign": "All 5 methods with a value have it positive, though they share that assumption.", "range_across_methods_1e-10_m3_C": 0.38, "as_percent_of_their_mean_size": 15.0}, "from_that_mean": {"r²SCAN": {"sign": "as of holes", "Hall_density_1e22_per_cm3": 2.56, "Hall_density_per_atom": 0.532, "Hall_mobility_for_each_nm_of_path_cm2_V_s": 2.12}, "PBEsol": {"sign": "as of holes", "Hall_density_1e22_per_cm3": 2.73, "Hall_density_per_atom": 0.568, "Hall_mobility_for_each_nm_of_path_cm2_V_s": 1.98}, "LAK": {"sign": "as of holes", "Hall_density_1e22_per_cm3": 2.45, "Hall_density_per_atom": 0.508, "Hall_mobility_for_each_nm_of_path_cm2_V_s": 2.21}, "HSE06": {"sign": "as of holes", "Hall_density_1e22_per_cm3": 2.57, "Hall_density_per_atom": 0.534, "Hall_mobility_for_each_nm_of_path_cm2_V_s": 2.12}, "r²SCAN with spin–orbit coupling": {"sign": "as of holes", "Hall_density_1e22_per_cm3": 2.35, "Hall_density_per_atom": 0.487, "Hall_mobility_for_each_nm_of_path_cm2_V_s": 2.13}}, "by_band_in_r²SCAN_for_equal_paths": {"about": "The bands near the Fermi level, upwards in energy, but for those with next to no part. Two that a screw axis sticks together on a face of the zone count as one.", "bands": [{"percent_of_the_conductivity": 7.3, "part_of_the_mean_Hall_coefficient_1e-10_m3_C": 0.472}, {"percent_of_the_conductivity": 37.0, "part_of_the_mean_Hall_coefficient_1e-10_m3_C": 1.31}, {"percent_of_the_conductivity": 55.7, "part_of_the_mean_Hall_coefficient_1e-10_m3_C": 0.659}]}, "magnetoresistance": {"about": "The rise of the resistivity in a field, in % and to no finer than 0.001, for equal paths. It depends only on the field times the path. A mean is over fields and currents along x, y and z. These values have no lab check.", "transverse_mean": {"r²SCAN": {"100 T nm": 0.85, "1000 T nm": 21.0}, "PBEsol": {"100 T nm": 1.0, "1000 T nm": 22.0}, "LAK": {"100 T nm": 0.79, "1000 T nm": 20.0}, "HSE06": {"100 T nm": 0.83, "1000 T nm": 21.0}, "r²SCAN with spin–orbit coupling": {"100 T nm": 0.49, "1000 T nm": 18.0}}, "longitudinal_mean": {"r²SCAN": {"100 T nm": 1.1, "1000 T nm": 20.0}, "PBEsol": {"100 T nm": 1.4, "1000 T nm": 21.0}, "LAK": {"100 T nm": 1.0, "1000 T nm": 19.0}, "HSE06": {"100 T nm": 1.1, "1000 T nm": 19.0}, "r²SCAN with spin–orbit coupling": {"100 T nm": 0.4, "1000 T nm": 11.0}}}, "Fermi_surface": {"r²SCAN": {"rho_lambda_1e-16_ohm_m2": 11.5, "mean_speed_1e5_m_s": 9.23, "ballistic_conductance_1e15_S_m2": {"(001)": 0.653, "(110)": 0.637, "(111)": 0.667}}, "PBEsol": {"rho_lambda_1e-16_ohm_m2": 11.5, "mean_speed_1e5_m_s": 8.75, "ballistic_conductance_1e15_S_m2": {"(001)": 0.653, "(110)": 0.634, "(111)": 0.663}}, "LAK": {"rho_lambda_1e-16_ohm_m2": 11.5, "mean_speed_1e5_m_s": 9.4, "ballistic_conductance_1e15_S_m2": {"(001)": 0.65, "(110)": 0.635, "(111)": 0.666}}, "HSE06": {"rho_lambda_1e-16_ohm_m2": 11.5, "mean_speed_1e5_m_s": 10.4, "ballistic_conductance_1e15_S_m2": {"(001)": 0.654, "(110)": 0.638, "(111)": 0.67}}, "r²SCAN with spin–orbit coupling": {"rho_lambda_1e-16_ohm_m2": 12.5, "mean_speed_1e5_m_s": 8.82, "ballistic_conductance_1e15_S_m2": {"(001)": 0.578, "(110)": 0.59, "(111)": 0.623}}}, "at_0_K": {"Hall_coefficient_1e-10_m3_C": {"r²SCAN": {"equal_mean_free_paths": 2.41, "equal_relaxation_times": 1.78}}, "largest_change_of_a_component_with_finer_meshes_and_sheets_in_r²SCAN": {"equal_mean_free_paths": {"1e-10_m3_C": 0.002, "percent_of_the_largest_component": 0.1}, "equal_relaxation_times": {"1e-10_m3_C": 0.001, "percent_of_the_largest_component": 0.1}}}, "copper_calculated_likewise": {"Hall_coefficient_at_295_K_1e-10_m3_C": {"with_the_phonons'_scattering": {"r²SCAN": -0.399, "PBEsol": -0.389, "RPBE": -0.477}, "equal_mean_free_paths": {"r²SCAN": -0.357, "PBEsol": -0.358, "LAK": -0.35, "HSE06": -0.375}, "equal_relaxation_times": {"r²SCAN": -0.452, "PBEsol": -0.453, "LAK": -0.444, "HSE06": -0.472}}, "transverse_magnetoresistance_at_100_T_nm_percent": {"r²SCAN": 0.027, "PBEsol": 0.027, "LAK": 0.027, "HSE06": 0.028}}, "structure_in_r²SCAN": {"conventional_cell": {"lengths_A": [6.2919, 6.2919, 6.2919], "angles_deg": [90.0, 90.0, 90.0]}, "primitive_vectors_A": [[0.0, 3.146, 3.146], [3.146, 0.0, 3.146], [3.146, 3.146, 0.0]], "fractional_sites": [["Mg", 0.0, 0.0, 0.0], ["Pt", 0.25, 0.25, 0.25], ["Sb", 0.5, 0.5, 0.5]]}, "run_times": ["r²SCAN relaxation of the crystal, with a search for lower electronic states, in our DFT code (3 atoms): 23 s on 32 vCPUs (AMD EPYC).", "r²SCAN Fermi sheets at 295 K, with their orbits in a magnetic field, in our DFT code (3 atoms): 112 s on 16 vCPUs (AMD EPYC).", "r²SCAN Fermi sheets at 0 K, with their orbits in a magnetic field, in our DFT code, 2 runs (3 atoms): 21 to 33 s each on 16 vCPUs (AMD EPYC).", "PBEsol Fermi sheets at 295 K, with their orbits in a magnetic field, in our DFT code (3 atoms): 162 s on 16 vCPUs (Intel Xeon).", "LAK Fermi sheets at 295 K, with their orbits in a magnetic field, in our DFT code (3 atoms): 72 s on 16 vCPUs (AMD EPYC).", "HSE06 Fermi sheets at 295 K, with their orbits in a magnetic field, in our DFT code (3 atoms): 62 s on 16 vCPUs (Intel Xeon).", "r²SCAN with spin–orbit coupling Fermi sheets at 295 K, with their orbits in a magnetic field, in our DFT code (3 atoms): 148 s on 16 vCPUs (Intel Xeon).", "r²SCAN phonons and their Hall coefficient, in our DFT code (3 atoms): 496 s on 32 vCPUs (Intel Xeon).", "PBEsol relaxation of the crystal, with a search for lower electronic states, in our DFT code (3 atoms): 31 s on 32 vCPUs (Intel Xeon).", "PBEsol phonons and their Hall coefficient, in our DFT code (3 atoms): 289 s on 32 vCPUs (AMD EPYC 9755).", "RPBE relaxation of the crystal, with a search for lower electronic states, in our DFT code (3 atoms): 18 s on 32 vCPUs (AMD EPYC).", "RPBE phonons and their Hall coefficient, in our DFT code (3 atoms): 222 s on 32 vCPUs (AMD EPYC 9755)."]}